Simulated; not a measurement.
{"formula": "Mn4N", "space_group": "Pm-3m", "property": "Bader charges", "method": {"name": "r²SCAN, with Bader's analysis of the density", "program": "our DFT code", "known_error": "In our tests on over 100 crystals, our DFT code's and VASP's mean charges of an element differed by 0.01 e in the median, and by about 0.3 e at most, in perchlorates, where our DFT code's match a calculation with all the electrons."}, "notes": ["Sites are numbered by element in the order of the structure's list, and are given only where an element's atoms differ by 0.05 e or more.", "A Bader charge is not an oxidation state: in a salt it's usually smaller, and in an alloy it also counts how the atoms share the space.", "Our own script averages the atoms' charges, and gives any maximum of the density on a bond between two like atoms of a non-metal or metalloid to those atoms.", "Electrons between the atoms, as in an electride, count as an atom's unless the density has a maximum there.", "The remaining notes are on the crystal's structure and ground state.", "r²SCAN can give a metal moments that are too large, or that the real one lacks, and can choose the wrong order.", "r²SCAN's large moments on Mn made several metals' volumes over 5% too large in our tests."], "caution": "The crystal's structure or ground state is in some doubt; see the notes after the results.", "structure": {"cell": {"a": 3.973}, "sites": [["Mn", "1a", 0, 0, 0], ["Mn", "3c", 0, 0.5, 0.5], ["N", "1b", 0.5, 0.5, 0.5]], "relaxed_in": "r²SCAN", "starting_structure": "a calculated one from the Materials Project"}, "values": {"mean_charges_e": {"Mn": 0.42, "N": -1.68}, "charges_of_unlike_sites_e": {"Mn1": 0.04, "Mn2": 0.55}, "mean_basin_volumes_Å3": {"Mn": 13.3, "N": 9.7}}, "ground_state": {"method": "r²SCAN", "program": "our DFT code", "energy_above_hull_meV_per_atom": 0, "magnetic_order": "ferrimagnetic"}, "notes_on_the_results": {"notes": ["The remaining notes are on the crystal's structure and ground state.", "Learned potentials relaxed some other structures of this formula and put them higher, and DFT didn't calculate them, so one may still be lower."]}, "run_times": {"this_property": ["Our DFT code, r²SCAN single point with Bader charges (5 atoms, 2,048 k-points, spin-polarised): 38 s on 4 vCPUs (Intel Xeon)."]}}